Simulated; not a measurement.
{"formula": "Rb2O2H2SeCl4", "space_group": "Cmc2_1", "property": "band gap", "method": {"name": "HSE06, without phonons or spin–orbit coupling, but for the values that name the coupling", "program": "dft", "known_error": "In our tests on 150 semiconductors to which it gave 1 to 4 eV, HSE06 missed the measured gap by 0.3 eV on average, and was up to about 1 eV too narrow in ionic ones."}, "notes": ["Coordinates of k are in the reciprocal axes of the conventional cell."], "values": {"band_gap_eV": 3.78, "gap_type": "indirect", "valence_top_at": "zone-boundary point k = (1, 0, 0)", "conduction_bottom_at": "zone-boundary point k = (0.5, 0.5, 0)", "least_direct_gap_eV": 4.08, "least_direct_gap_at": "zone-boundary point k = (0.5, 0.5, 0)", "band_gap_with_spin_orbit_eV": 3.76}, "structure": {"cell": {"a": 10.445, "b": 9.981, "c": 9.229}, "sites": [["Rb", "8b", 0.2141, 0.2411, 0], ["O", "4a", 0, 0.04, 0.9975], ["O", "4a", 0, 0.4546, 0.9498], ["H", "4a", 0, 0.0035, 0.4041], ["H", "4a", 0, 0.0331, 0.5663], ["Se", "4a", 0, 0.4876, 0.7785], ["Cl", "4a", 0, 0.2421, 0.7017], ["Cl", "4a", 0, 0.2654, 0.2897], ["Cl", "8b", 0.2376, 0.4955, 0.7492]], "relaxed_in": "r²SCAN", "starting_structure": "a measured one from the Crystallography Open Database"}, "ground_state": {"method": "r²SCAN", "program": "dft", "energy_above_hull_meV_per_atom": 0, "band_gap_eV": 3.13, "magnetic_order": "none"}, "notes_on_the_results": {"notes": ["The gap with spin–orbit coupling is HSE06's, less the 0.02 eV that the coupling takes from the gap in r²SCAN on this structure."]}, "run_times": {"this_property": ["HSE06 single point with band energies (22 atoms, 16 k-points, bands at 3 k-points): 40 s on 16 vCPUs (AMD EPYC).", "r²SCAN+SOC single point with band energies (22 atoms, 32 k-points, with a search for the band edges over many further k-points): 2.0 min on 16 vCPUs (AMD EPYC).", "Together these used 43 vCPU-minutes.", "Of these, the runs added for a study of the band edges with spin–orbit coupling (methods run: r²SCAN+SOC) used 33 vCPU-minutes.", "A calculation may also rest on runs that weren't added for it."]}}